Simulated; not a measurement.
{"formula": "Ti3Co", "space_group": "Cmcm", "property": "Bader charges", "method": {"name": "r²SCAN, with Bader's analysis of the density", "program": "our DFT code", "known_error": "In our tests on over 100 crystals, our DFT code's and VASP's mean charges of an element differed by 0.01 e in the median, and by about 0.3 e at most, in perchlorates, where our DFT code's match a calculation with all the electrons."}, "notes": ["Sites are numbered by element in the order of the structure's list, and are given only where an element's atoms differ by 0.05 e or more.", "A Bader charge is not an oxidation state: in a salt it's usually smaller, and in an alloy it also counts how the atoms share the space.", "Our own script averages the atoms' charges, and gives any maximum of the density on a bond between two like atoms of a non-metal or metalloid to those atoms.", "Electrons between the atoms, as in an electride, count as an atom's unless the density has a maximum there.", "The remaining notes are on the crystal's structure and ground state.", "r²SCAN puts the magnetic metals Cr, Fe and Co too low in energy beside many of their compounds, so one that has been made can seem unstable, most of all where that element is among its competing phases.", "r²SCAN can give a metal moments that are too large, or that the real one lacks, and can choose the wrong order."], "caution": "The crystal's structure or ground state is in some doubt; see the notes after the results.", "structure": {"cell": {"a": 2.901, "b": 9.992, "c": 8.476}, "sites": [["Ti", "4c", 0, 0.0745, 0.25], ["Ti", "8f", 0, 0.3693, 0.0522], ["Co", "4c", 0, 0.7718, 0.25]], "relaxed_in": "r²SCAN", "starting_structure": "a calculated one from the Alexandria database"}, "values": {"mean_charges_e": {"Ti": 0.68, "Co": -2.04}, "charges_of_unlike_sites_e": {"Ti1": 0.77, "Ti2": 0.63}, "mean_basin_volumes_Å3": {"Ti": 13.9, "Co": 19.8}}, "ground_state": {"method": "r²SCAN", "program": "our DFT code", "energy_above_hull_meV_per_atom": 66, "magnetic_order": "antiferromagnetic", "kind_of_order_is_decided_in_this_method": false}, "notes_on_the_results": {"notes": ["The remaining notes are on the crystal's structure and ground state.", "The magnetic order is undecided, since the lowest states are too close to rank with confidence."]}, "run_times": {"this_property": ["Our DFT code, r²SCAN single point with Bader charges (16 atoms, 400 k-points, spin-polarised): 1.8 min on 16 vCPUs (AMD EPYC)."]}}